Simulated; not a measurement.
{"formula": "ZnNiCr4S8", "space_group": "F-43m", "property": "dielectric response", "method": {"name": "r²SCAN finite displacements for the vibrations and the Born charges, by forces and Berry phases, and HSE06 perturbation theory for the electronic permittivity, at 0 K, in its magnetic order and averaged over that order's domains", "program": "dft", "known_error": "In our tests of this method on magnetic insulators in which HSE06 gave a value, most of them with a U, the electronic permittivity was typically 5% from the measured one (12 crystals, whose mean errors reached 10%), and the static one typically 7% (15, many measured at room temperature, whose mean errors reached 21%)."}, "notes": ["Perturbation theory here doesn't take r²SCAN with spin, so the electronic permittivity is HSE06's, on the same structure.", "The indices and the reflectance, at normal incidence, hold well below the gap and above the vibrations, and the polarisability is by Clausius and Mossotti's relation.", "Tensors have x along a and y in the plane of a and b, and a Born tensor is that of the atom at its site's listed position, with a row for each direction of the field. An element's sites are numbered in the structure's order.", "The listed frequencies are harmonic, at Γ and transverse, with each degenerate set given once. Stability away from Γ wasn't calculated.", "The static permittivity is for a cell that keeps its shape, so it leaves out any part from a piezoelectric strain.", "The remaining notes are on the crystal's structure and ground state.", "r²SCAN's large moments can open a gap in a chalcogenide or pnictide of Fe, Co or Ni that is really a metal, as FeSe is, though a real gap may also be over twice as wide.", "r²SCAN can choose the wrong magnetic order, or give one to a crystal that really has none."], "caution": "Some of these results are doubtful; see the notes after them.", "structure": {"cell": {"a": 9.935}, "sites": [["Zn", "4a", 0, 0, 0], ["Ni", "4c", 0.25, 0.25, 0.25], ["Cr", "16e", 0.6243, 0.6243, 0.6243], ["S", "16e", 0.3824, 0.3824, 0.3824], ["S", "16e", 0.8654, 0.8654, 0.8654]], "relaxed_in": "r²SCAN", "starting_structure": "a calculated one, made by putting other elements into a structure from the Materials Project or the Crystallography Open Database and relaxing it with the learned potential PET-OMat"}, "values": {"static_permittivity": 11.4, "electronic_permittivity": 8.22, "ionic_permittivity": 3.14, "refractive_index": 2.87, "principal_refractive_indices": [2.867, 2.867, 2.867], "birefringence": 0.0, "reflectance_below_the_gap": 0.233, "electronic_polarisability_Å3_per_formula_unit": 41.3, "static_permittivity_tensor": [[11.4, 0, 0], [0, 11.4, 0], [0, 0, 11.4]], "electronic_permittivity_tensor": [[8.22, 0, 0], [0, 8.22, 0], [0, 0, 8.22]], "born_charges_e": [{"site": "Zn", "mean": 2.32}, {"site": "Ni", "mean": 1.91}, {"site": "Cr", "mean": 2.45, "tensor": [[2.45, 0.58, 0.58], [0.58, 2.45, 0.58], [0.58, 0.58, 2.45]]}, {"site": "S1", "mean": -1.82, "tensor": [[-1.82, -0.01, -0.01], [-0.01, -1.82, -0.01], [-0.01, -0.01, -1.82]]}, {"site": "S2", "mean": -1.68, "tensor": [[-1.68, -0.09, -0.09], [-0.09, -1.68, -0.09], [-0.09, -0.09, -1.68]]}], "infrared_active_frequencies_cm-1": [131, 143, 254, 285, 315, 344, 367], "permittivity_that_each_adds": [0.32, 0.06, 0.12, 0.49, 1.54, 0.13, 0.47], "other_optical_frequencies_cm-1": [141, 201, 235, 245, 297, 298, 300, 369, 390], "highest_polar_longitudinal_frequency_cm-1": 388}, "ground_state": {"method": "r²SCAN", "program": "dft", "energy_above_hull_meV_per_atom": 3, "magnetic_order": "ferrimagnetic"}, "notes_on_the_results": {"notes": ["Of the 3.14 that the ions add to the mean permittivity, 1.54 comes from the vibration at 315 cm⁻¹ (kinetic energy 54% S and 44% Cr), 0.49 from that at 285 cm⁻¹ (87% S) and 0.47 from that at 367 cm⁻¹ (65% S and 32% Cr). The lowest vibration that adds 0.1 or more is at 131 cm⁻¹ (63% Zn, 21% S and 16% Cr), and adds 0.32. The polar vibrations' mean frequency, weighted by what each adds and taken over inverse squares, is 250 cm⁻¹.", "The lowest optical vibration's kinetic energy is 63% Zn, 21% S and 16% Cr, and the highest one's 94% S.", "Where the gap without exact exchange is narrow or closed, as it is here, HSE06's electronic permittivity can be far off.", "Whether it has a gap depends on its magnetic state, since it is a metal in at least one other that was tried.", "For comparison, the crystal was relaxed again and calculated wholly in PBEsol, with a U of 2.8 eV on Cr and 6.2 eV on Ni. Its volume there is 0.2% smaller. Its gap on the k-mesh is then 0.57 eV. That gives a mean electronic permittivity of 11.97 and a static one of 14.7, with the lowest vibration at 125 cm⁻¹. That relaxation, and any run in PBEsol with phonons or Berry phases, count in this record's times, but not in its values.", "The remaining notes are on the crystal's structure and ground state.", "A distortion to a lower symmetry strains the crystal by up to 1.3% and shifts atoms by up to 0.05 Å, which is averaged out in the structure that is given."]}, "run_times": {"this_property": ["r²SCAN finite-difference Γ-point phonons with their ground state (14 atoms, 196 k-points, spin-polarised): 8.6 min on 16 vCPUs (AMD EPYC).", "r²SCAN single point with Berry-phase polarisation, 23 runs (14 atoms, 6×6×6 k-mesh, spin-polarised): 12 to 69 s each on 16 vCPUs (AMD EPYC), summing to 17 min.", "HSE06 single point (14 atoms, 50 k-points, spin-polarised): 51 s on 16 vCPUs (AMD EPYC).", "HSE06 DFPT permittivity and Born charges with their ground state (14 atoms, 50 k-points, further k-points of its own for the field's response, spin-polarised): 5.2 min on 32 vCPUs (AMD EPYC).", "PBEsol+U single point, 3 runs (spin-polarised): from 23 s to 33 s (both of those: 28 atoms, 25 k-points) on 4 vCPUs (AMD EPYC), summing to 85 s.", "PBEsol+U single point, 2 runs (28 atoms, spin-polarised): 24 s (108 k-points) and 29 s (128 k-points) on 16 vCPUs (AMD EPYC).", "PBEsol+U search for the lowest filling of the orbitals (28 atoms, 16 k-points, spin-polarised, light settings): 2.6 min on 4 vCPUs (AMD EPYC).", "PBEsol+U relaxation (28 atoms, 49 k-points, spin-polarised, 5 steps): 30 s on 16 vCPUs (AMD EPYC).", "PBEsol+U single point with band energies (14 atoms, 196 k-points, bands at 66 k-points, spin-polarised): 26 s on 16 vCPUs (AMD EPYC).", "PBEsol+U single point with band energies (14 atoms, 196 k-points, bands at 19 k-points, spin-polarised): 32 s on 4 vCPUs (AMD EPYC).", "PBEsol+U DFPT Γ-point phonons, permittivity and Born charges with their ground state (14 atoms, 98 k-points, 128-point k-mesh for the field's response in a reduced basis, spin-polarised): 15 min on 16 vCPUs (AMD EPYC).", "Together these used 15 vCPU-hours."]}}